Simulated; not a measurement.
{"formula": "Sr2Mn2SnO8", "space_group": "C2/m", "property": "orbital make-up of the electronic states", "method": {"name": "r²SCAN+U (U = 1.7 eV on Mn), with Löwdin's projections of the states", "program": "our DFT code", "known_error": "In our tests on eleven compounds of Cr to Ni, VASP's U, which acts on other orbitals than our DFT code's, gave the d states 1 to 9 points more of the valence edge, in one made the lowest empty state another band's, and moved the d states' centre up by up to 0.4 eV and the anion's p down by up to 0.6 in the five where those were compared, while another choice of orbitals often changes a share by 10 to 60% of itself."}, "notes": ["Our DFT code projects the states on free atoms' orbitals, made orthogonal by Löwdin's method, and our own script averages over energy, so counts and shares are approximate.", "A shell's centre is the mean energy of the middle 80% of its filled states, over all its element's atoms, and its marks are the means around their 10% and 90% points. Its count includes its share of the bonds, so a formally empty shell has one too.", "What a shell has below the lowest energy that is counted, as in the 2s bands of N, O and F, is left out, so its count can be short.", "Energies are from the valence-band top, and states are counted down to −12 eV, or −17 for Sn 5s. A shell may have gaps between its marks, so its centre is a mean and needn't be a level. Weight in a distant band can pull a mark far out, and the centre too.", "The U lowers the filled states of the shell that it acts on and raises the empty ones, so these figures depend on its size.", "The shares of the highest filled and the lowest empty state are means over any states that are degenerate with them. Those within 0.3 eV can differ, since a flatter band nearby can outweigh that state.", "The rest of the states lies in shells that aren't named, such as most elements' outer s, or in no orbital, as between the atoms. Most metals' empty p shells aren't projected on, so their neighbours' counts and shares take in part of that weight.", "The empty d shell of Sr is projected on for the shares, and not for the counts.", "The d shell of Sr is wide enough to take in part of the neighbours' states, so its weight in the filled states can be too high.", "These states are calculated without spin–orbit coupling, which would split Sn 5p.", "The remaining notes are on the crystal's structure and ground state.", "In our tests on oxides, the gap in r²SCAN with a U missed measured ones by 0.5 eV on average, and was about as often too wide as too narrow.", "r²SCAN+U can choose the wrong magnetic order, or give one to a crystal that really has none."], "values": {"filled_shells": {"Mn 3d": {"electrons_per_atom": 4.8, "centre_eV": -3.74, "lower_mark_eV": -5.4, "upper_mark_eV": -1.3}, "Sn 5s": {"electrons_per_atom": 0.6, "centre_eV": -6.11, "lower_mark_eV": -6.6, "upper_mark_eV": -3.7}, "Sn 5p": {"electrons_per_atom": 0.8, "centre_eV": -3.79, "lower_mark_eV": -5.0, "upper_mark_eV": -1.9}, "O 2p": {"electrons_per_atom": 5.0, "centre_eV": -2.31, "lower_mark_eV": -4.7, "upper_mark_eV": -0.5}}, "shares_within_0.3_eV_of_the_valence_band_top_percent": {"O 2p": 85, "Mn 3d": 11, "Sr 4d": 2, "the rest": 2}, "shares_within_0.3_eV_of_the_conduction_band_bottom_percent": {"Mn 3d": 50, "O 2p": 37, "Sr 4d": 4, "Sn 5p": 1, "the rest": 7}, "shares_of_the_highest_filled_state_percent": {"O 2p": 88, "Mn 3d": 8, "Sr 4d": 2, "the rest": 1}, "shares_of_the_lowest_empty_state_percent": {"Mn 3d": 51, "O 2p": 35, "Sr 4d": 6, "Sn 5p": 1, "the rest": 8}}, "structure": {"cell": {"a": 11.716, "b": 5.927, "c": 5.321, "beta": 109.77}, "sites": [["Sr", "4i", 0.2775, 0, 0.3213], ["Mn", "4g", 0, 0.2605, 0], ["Sn", "2c", 0, 0, 0.5], ["O", "4i", 0.0936, 0, 0.9122], ["O", "4i", 0.405, 0, 0.0445], ["O", "8j", 0.0973, 0.2323, 0.368]], "relaxed_in": "r²SCAN+U (U = 1.7 eV on Mn)", "starting_structure": "a calculated one from the Open Quantum Materials Database"}, "ground_state": {"method": "r²SCAN+U", "program": "our DFT code", "energy_above_hull_meV_per_atom": 53, "magnetic_order": "antiferromagnetic"}, "run_times": {"this_property": ["Our DFT code, r²SCAN+U single point with density of states, 2 runs (26 atoms, 75 k-points, 726-point k-mesh for the density of states, spin-polarised): 86 s to 1.9 min each on 16 vCPUs (AMD EPYC).", "Of these, the runs added for the analysis of the shells (methods run: r²SCAN+U) used 30 vCPU-minutes.", "Of these, the runs added for the analysis of the band edges (methods run: r²SCAN+U) used 23 vCPU-minutes.", "A calculation may also rest on runs that weren't added for it."]}}